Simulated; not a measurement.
{"formula": "ReB2", "space_group": "P6_3/mmc", "property": "relaxed structure and formation energy", "method": {"name": "r²SCAN", "program": "our DFT code", "known_error": "On alloys and other crystals with few anions or none in our tests, it missed measured formation enthalpies by 0.05 eV per atom and volumes by 1.5% on average. Its competing phases and elements may have used one too. Put on one zero, their energies agreed within 0.13 meV per atom in nine of ten, but about one magnetic run in fifty ended in another state."}, "notes": ["A learned potential took the relaxation's first steps, and DFT finished it. No distortion of lower symmetry was looked for, except any that an order of spins or orbitals brings, so the crystal may be unstable against one.", "The values with spin–orbit coupling rest on a further run, with no atom moved. All the others leave it out. In our tests on six compounds, our DFT code and VASP differed by 0.01 eV per atom on average in the coupling's effect on the formation energy.", "The hull is built from a list of measured and predicted phases of these elements, in the same method. Most of those were relaxed by a learned potential and then loosely by DFT, which in a few left the potential's cell as it was.", "In our tests the cohesive energies of 22 transition metals missed by 0.4 eV per atom on average, and a compound carries its elements' errors in proportion.", "The states at the Fermi level are averaged over about 0.1 eV.", "The formation energy is relative to hcp Re and α-rhombohedral B."], "values": {"formation_energy_eV_per_atom": -0.459, "energy_above_hull_meV_per_atom": 0, "cohesive_energy_eV_per_atom": 7.1, "band_gap_eV": 0.0, "states_at_fermi_level_per_eV_per_atom": 0.2, "unenhanced_sommerfeld_coefficient_mJ_per_K2_per_mol_of_atoms": 0.46, "density_g_per_cm3": 12.68, "volume_Å3_per_atom": 9.07, "magnetic_order": "none", "formation_energy_with_spin_orbit_eV_per_atom": -0.433, "band_gap_with_spin_orbit_eV": 0.0, "states_at_fermi_level_with_spin_orbit_per_eV_per_atom": 0.2, "dimensions_of_bonding": 3, "is_polar": false, "nearest_neighbours_Å": {"B–B": 1.82, "Re–B": 2.22}, "neighbours": {"Re": "8 B (2 at 2.22 and 6 at 2.25 Å) and 6 Re at 2.90 Å", "B": "3 B at 1.82 Å and 4 Re (1 at 2.22 and 3 at 2.25 Å)"}, "lowest_mixture_of_other_formulas": [{"formula": "Re2B3", "space_group": "P6_3/mmc", "share_of_atoms": 0.556, "formation_energy_eV_per_atom": -0.407, "structure_is_by_analogy": true}, {"formula": "ReB3", "space_group": "P-6m2", "share_of_atoms": 0.444, "formation_energy_eV_per_atom": -0.316, "structure_is_from": "OQMD"}], "energy_above_that_mixture_meV_per_atom": -92}, "measured": ["Measured at an unlisted temperature: a = 2.900 Å and c = 7.478 Å (Acta Crystallographica, 1962; COD 2310090). The relaxed volume is the same. In the measured cell, the relaxed fractional coordinates put every atom within 0.01 Å of its measured place.", "The measured bulk modulus is 360 ± 18 GPa, by x-ray diffraction under pressure, on a polycrystal (Juarez-Arellano et al., Solid State Sciences, 2013).", "The measured isotropic shear modulus is 273 GPa, at 295 K, from the elastic constants, on a polycrystal with aligned hexagonal axes (Levine et al., Acta Materialia, 2010).", "The measured isotropic Young's modulus is 661 GPa, at 295 K, from the elastic constants, on a polycrystal with aligned hexagonal axes (Levine et al., Acta Materialia, 2010).", "The measured isotropic Poisson's ratio is 0.21, at 295 K, by resonant ultrasound spectroscopy, on a polycrystal of aligned grains (Levine et al., Acta Materialia, 2010).", "The measured hardness is 29.3 GPa, a Vickers hardness, under 4.9 N, by micro-indentation, on a polycrystal (Lech, thesis, 2014).", "The measured Debye temperature is 731 K, from room-temperature elastic constants, on a polycrystal with aligned hexagonal axes (Levine et al., Acta Materialia, 2010).", "The measured melting point is about 2670 K, by thermal analysis (Portnoi and Romashov, Powder Metallurgy and Metal Ceramics, 1968).", "The measured linear thermal expansion is 4.8 × 10⁻⁶/K, along c, at 300 K, by x-ray diffraction, on a powder (Lonnberg, Journal of the Less-Common Metals, 1988).", "The measured linear thermal expansion is 4.5 × 10⁻⁶/K, in the basal plane, at 300 K, by x-ray diffraction, on a powder (Lonnberg, Journal of the Less-Common Metals, 1988).", "The measured elastic constants are C₁₁ = 674 GPa, C₃₃ = 1023 GPa, C₄₄ = 269 GPa and C₆₆ = 241 GPa, at 295 K, by resonant ultrasound spectroscopy, on a polycrystal with aligned hexagonal axes (Levine et al., Acta Materialia, 2010).", "The measured elastic constant C₁₂ is 192 GPa, at 295 K, by resonant ultrasound spectroscopy, on a polycrystal of highly aligned grains (Levine et al., Acta Materialia, 2010).", "Measured: density 12.7 g/cm³.", "Measured: density 12.669 g/cm³ (X-ray).", "Measured: volume 9.08 Å³/atom (diffraction)."], "structure": {"cell": {"a": 2.903, "c": 7.461}, "sites": [["Re", "2c", "1/3", "2/3", 0.25], ["B", "4f", "1/3", "2/3", 0.5481]], "relaxed_in": "r²SCAN", "before_relaxation": {"source": "a measured one from the Crystallography Open Database", "space_group": "P6_3/mmc", "cell": {"a": 2.9, "c": 7.478}, "sites": [["Re", "2c", "1/3", "2/3", 0.25], ["B", "4f", "1/3", "2/3", 0.548]]}}, "notes_on_the_results": {"notes": ["Learned potentials relaxed some other structures of this formula and put them higher, and DFT didn't calculate them. The nearest is in space group Pmmn, and is estimated to lie about 75 meV per atom higher.", "The relaxed crystal is itself among the listed phases, one from the Materials Project, and the Materials Project or the COD lists a sample in its space group.", "No lower state came from starting with parallel spins."]}, "run_times": {"relaxation_and_ground_state": ["Our DFT code, r²SCAN single point, 5 runs (6 atoms): from 3 s (192 k-points, spin-polarised) to 8 s (2,023 k-points) on 4 vCPUs, summing to 21 s.", "Our DFT code, r²SCAN relaxation, 2 runs (6 atoms): 5 s (2,023 k-points, 5 steps) and 6 s (845 k-points, 7 steps) on 4 vCPUs.", "Our DFT code, r²SCAN single point with band energies (6 atoms, 1,176 k-points, bands at 304 k-points): 6 s on 4 vCPUs (AMD EPYC).", "Our DFT code, r²SCAN single point with density of states (6 atoms, 400 k-points, 3,200-point k-mesh for the density of states): 6 s on 4 vCPUs (AMD EPYC).", "Our DFT code, r²SCAN+SOC single point with density of states (6 atoms, 400 k-points, 3,200-point k-mesh for the density of states): 6 s on 16 vCPUs (AMD EPYC).", "Together these used 4.5 vCPU-minutes."]}}